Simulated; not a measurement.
{"formula": "Ag2ZnGeTe4", "space_group": "I-4", "property": "surface energy and band edges", "of": {"face": "(0 0 1)", "terminations": ["AgGe, with 2 Te at 1.51 Å beneath it as cut", "2 Te, with AgZn at 1.49 Å beneath it as cut"]}, "method": {"name": "r²SCAN+rVV10 on a slab", "program": "dft"}, "notes": ["The cut breaks 5.0 Ag–Te (2.78 Å) and 5.0 Ge–Te (2.61 Å) bonds per nm², for the two new faces together.", "The slab's two sides differ, so its energy and stress are their means, and any pair of numbers is in the order of the terminations.", "The slab is bare and stoichiometric. A learned potential (PET-OMat) chose its cut.", "The values leave out spin–orbit coupling.", "The remaining notes are on the crystal's structure and ground state.", "The ground state's two gaps alone don't show whether spin–orbit coupling has inverted the bands.", "r²SCAN+rVV10 puts Cu's and Ag's filled d levels too high, so such a compound's gap is typically 0.6 to 1.1 eV too narrow, and can close.", "With spin–orbit coupling a gap in r²SCAN+rVV10 is usually too narrow, unless the bands are inverted, so it needn't be nearer the real one than the gap without."], "caution": "Some of these results are doubtful; see the notes after them.", "structure": {"cell": {"a": 6.319, "c": 12.005}, "sites": [["Ag", "2a", 0, 0, 0], ["Ag", "2c", 0, 0.5, 0.25], ["Zn", "2b", 0, 0, 0.5], ["Ge", "2d", 0, 0.5, 0.75], ["Te", "8g", 0.2305, 0.2534, 0.6242]], "relaxed_in": "r²SCAN+rVV10", "starting_structure": "a calculated one, made by putting other elements into a structure from the Materials Project or the Crystallography Open Database and relaxing it with the learned potential PET-OMat", "slab": {"atoms": 64, "thickness_A": 24.0, "surface_cell": {"a": 8.94, "b": 8.94, "gamma": 90.0}}}, "values": {"mean_surface_energy_J_per_m2": null, "ionisation_energy_eV": null, "electron_affinity_eV": null}, "ground_state": {"method": "r²SCAN+rVV10", "program": "dft", "energy_above_hull_meV_per_atom": 0, "magnetic_order": "none"}, "notes_on_the_results": {"notes": ["As cut, the slab seems to have an electric field inside, from a polar cut or from charge that passes between its sides, and it wasn't relaxed. Another termination of this face needn't have one. Such a field tilts a slab's levels, and makes its energy depend on its thickness. So its figures are unreliable, and none is given as a value."], "on_the_method": {"known_error": "None applies, since it gives no value."}}, "run_times": {"this_property": ["The learned potential PET-OMat, first guess at the structure, which DFT may not use (8 atoms): 9 s on 4 vCPUs (Intel Xeon).", "The learned potential PET-OMat, screening and relaxations of candidate slabs, 4 runs (at most 128 atoms): from 56 s (1 face) to 5.7 min (14 faces) on 16 vCPUs (AMD EPYC), summing to 10 min.", "r²SCAN+rVV10 single point, 33 runs: from 12 s (16 atoms, 96 k-points) to 4.7 min (64 atoms, 40 k-points, cell with vacuum) on 16 vCPUs (AMD EPYC), summing to 57 min.", "r²SCAN+rVV10 single point, 6 runs: from 18 s (8 atoms, 140 k-points) to 3.0 min (8 atoms, 1,064 k-points) on 4 vCPUs, summing to 9.7 min.", "r²SCAN+rVV10 single point (16 atoms, 539 k-points): 9 s on one H100 GPU.", "r²SCAN+rVV10 relaxation in a fixed cell, 9 runs (cell with vacuum): from 53 s (24 atoms, 9 k-points, 9 steps) to 4.0 min (80 atoms, 6 k-points, 8 steps) on 16 vCPUs (AMD EPYC), summing to 17 min.", "r²SCAN+rVV10 single point with band energies, 3 runs (cell with vacuum): from 2.3 min (40 atoms, 16 k-points, bands at 20 k-points) to 5.2 min (80 atoms, 12 k-points, bands at 14 k-points) on 16 vCPUs (AMD EPYC), summing to 10 min.", "r²SCAN+rVV10 single point with band energies (8 atoms, 75 k-points, bands at 1 k-point): 12 s on 4 vCPUs (AMD EPYC).", "HSE06 single point with band energies (8 atoms, 75 k-points, bands at 1 k-point): 32 s on 16 vCPUs (AMD EPYC).", "HSE06 single point, 3 runs: from 39 s (8 atoms, 75 k-points) to 17 min (24 atoms, 6 k-points, cell with vacuum) on 16 vCPUs (AMD EPYC), summing to 33 min.", "HSE06 single point (48 atoms, 4 k-points, cell with vacuum): 35 min on 32 vCPUs (AMD EPYC).", "Together these used 54 vCPU-hours and 9 s of an H100.", "These runs were for 9 cuts of its faces together."]}}